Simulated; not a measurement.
{"formula": "La3CoIn", "space_group": "P6_3/mmc", "property": "relaxed structure and formation energy", "method": {"name": "r²SCAN", "program": "dft", "known_error": "On alloys and other crystals with few anions or none in our tests, it missed measured formation enthalpies by 0.05 eV per atom and volumes by 1.5% on average. Its competing phases and elements may have used any of our builds. Put on one zero, their energies agreed within 0.13 meV per atom in nine of ten, but about one magnetic run in fifty ended in another state."}, "notes": ["A learned potential took the relaxation's first steps, and DFT finished it. No distortion of lower symmetry was looked for, except any that an order of spins or orbitals brings, so the crystal may be unstable against one.", "The hull is built from a list of measured and predicted phases of these elements, in the same method. Most of those were relaxed by a learned potential and then loosely by DFT, which in a few left the potential's cell as it was.", "In our tests the cohesive energies of 22 transition metals missed by 0.4 eV per atom on average, and a compound carries its elements' errors in proportion.", "The states at the Fermi level are averaged over about 0.1 eV.", "The formation energy is relative to double hcp La, ferromagnetic fcc Co (lower in r²SCAN than its usual form) and tetragonal In.", "r²SCAN puts the magnetic metals Cr, Fe and Co too low in energy beside many of their compounds, so one that has been made can seem unstable, most of all where that element is among its competing phases. In our tests, the formation energies of CoSb, Co₂P, Zr₂Co, HfCo₂, FeGe, FeSi and Cr₃Si lay about 0.1 to 0.2 eV per atom above measured ones, but those of Pt's alloys with Cr or Fe (CrPt₃, FePt, FePt₃ and Fe₃Pt) lay about as far below."], "caution": "Some of these results are doubtful; see the notes after them.", "structure": {"cell": {"a": 7.614, "c": 5.677}, "sites": [["La", "6h", 0.8217, 0.6434, 0.25], ["Co", "2a", 0, 0, 0], ["In", "2c", "1/3", "2/3", 0.25]], "relaxed_in": "r²SCAN", "before_relaxation": {"source": "a guess, made by putting other elements into another crystal's structure, and relaxing or resizing it with learned potentials", "space_group": "P6_3/mmc", "cell": {"a": 7.645, "c": 5.672}, "sites": [["La", "6h", 0.8221, 0.6442, 0.25], ["Co", "2a", 0, 0, 0], ["In", "2c", "1/3", "2/3", 0.25]]}}, "values": {"formation_energy_eV_per_atom": -0.337, "energy_above_hull_meV_per_atom": 1, "cohesive_energy_eV_per_atom": 4.12, "band_gap_eV": 0.0, "states_at_fermi_level_per_eV_per_atom": 0.71, "unenhanced_sommerfeld_coefficient_mJ_per_K2_per_mol_of_atoms": 1.67, "density_g_per_cm3": 6.88, "volume_Å3_per_atom": 28.5, "magnetic_order": "none", "dimensions_of_bonding": 3, "is_polar": false, "nearest_neighbours_Å": {"La–Co": 2.75, "La–In": 3.5}, "neighbours": {"La": "2 Co at 2.75 Å (62° apart), 4 In (2 at 3.50 and 2 at 3.81 Å) and 6 La (2 at 3.54 and 4 at 3.69 Å)", "Co": "6 La at 2.75 Å and 2 Co at 2.84 Å", "In": "12 La (6 at 3.50 and 6 at 3.81 Å) [anticuboctahedron]"}, "lowest_mixture_of_other_formulas": [{"formula": "La8CoIn3", "space_group": "P6_3mc", "share_of_atoms": 0.8, "formation_energy_eV_per_atom": -0.41, "structure_is_by_analogy": true}, {"formula": "LaCo3", "space_group": "R-3m", "share_of_atoms": 0.133, "formation_energy_eV_per_atom": -0.036, "structure_is_from": "Alexandria"}, {"formula": "LaCo", "space_group": "P6_3/mmc", "share_of_atoms": 0.067, "formation_energy_eV_per_atom": -0.07, "structure_is_from": "our own calculations"}], "energy_above_that_mixture_meV_per_atom": 1}, "notes_on_the_results": {"notes": ["Learned potentials relaxed some other structures of this formula and put them higher, and DFT didn't calculate them, so one may still be lower. The nearest is in space group Pm-3m, and is estimated to lie about 40 meV per atom higher.", "The relaxed crystal is itself among the listed phases, one built by analogy with a form of La₃CoTl.", "No lower state came from starting with parallel or opposed spins."]}, "run_times": {"relaxation_and_ground_state": ["The learned potential PET-OMat, first guess at the structure, which DFT may not use (10 atoms): 10 s on 4 vCPUs (AMD EPYC).", "r²SCAN single point, 10 runs (10 atoms): from 9 s (175 k-points, light settings) to 28 s (175 k-points, spin-polarised, light settings) on 4 vCPUs (AMD EPYC), summing to 2.9 min.", "r²SCAN single point, 4 runs (20 atoms, spin-polarised, light settings): from 20 s (100 k-points) to 52 s (144 k-points) on 16 vCPUs (AMD EPYC), summing to 2.1 min.", "r²SCAN relaxation (10 atoms, 175 k-points, 4 steps): 9 s on 16 vCPUs (AMD EPYC).", "r²SCAN single point with band energies (10 atoms, 175 k-points, bands at 96 k-points): 14 s on 16 vCPUs (AMD EPYC).", "Together these used 52 vCPU-minutes."]}}